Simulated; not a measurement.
{"reaction": "P(NEtMe)3 + H2O → P(NEtMe)2(OH) + HNEtMe", "what": "Exchange of NEtMe in tris(ethylmethylamino)phosphine with H2O, in the gas", "ligands": {"NEtMe": "ethylmethylamido", "OH": "hydroxo"}, "about": "Each species is calculated as one uncharged molecule in vacuum, in its lowest form found, whatever its form in a real solid, liquid or vapour. Molecules are chosen to fill series, and some have never been made.", "series": ["Exchange of NEtMe in M(NEtMe)3 with H2O, in the gas", "Exchange of X in PX3 with H2O, in the gas"], "method": {"program": "The DFT code, in Gaussian basis sets, with all electrons and scalar relativity (X2C).", "structures": "Shapes, conformers and spins were searched with the learned potential OrbMol-v2. The lowest few of each spin were then relaxed in PBE0-D3(BJ), which also gave the harmonic vibrations. That used x2c-TZVPPall on C and H, and the energies' basis on other atoms.", "energies": "Single points on those structures, each with a search for lower electronic states, in x2c-TZVPPall (quadruple zeta from K on) with added diffuse functions, and with no counterpoise correction. Open shells are unrestricted, and so is a singlet where that lowers it. Each species has the spin that is lowest in ωB97M-V, which is the main method. ωB97M(2) is a double hybrid.", "CCSD(T)": "On restricted Hartree–Fock orbitals, in x2c-TZVPPall, plus MP2's change on going to x2c-QZVPPall with added diffuse functions. Hf to Hg instead have cc-pwCVTZ-PP and cc-pwCVQZ-PP, with core potentials. The valence is correlated, with any shells just under it, and the rest is frozen. It isn't extrapolated to a complete basis.", "thermal_terms": "An ideal gas at 1 bar, of rigid rotors with PBE0-D3(BJ)'s unscaled harmonic vibrations. The entropy of modes under about 100 cm⁻¹ is damped by Grimme's formula. Only one conformer counts, so entropies and free energies of floppy molecules are rough. All the methods share these terms, and the spin–orbit shift.", "charges_and_bond_orders": "Intrinsic charges and spin populations come from the DFT code's own form of intrinsic atomic orbitals, and bond orders are Wiberg–Mayer indices in similar orbitals.", "spin_orbit_coupling": "Only degenerate radicals' first-order lowering is counted, from their PBE0 orbitals, or for a free atom from the DFT code's built-in PBE atom."}, "check_against_measurements": "This reaction counts as unchecked, as the check had too few cases like it. On 30 measured exchange enthalpies (nearly all the mean, per ligand, of replacing all of a centre's halides, methyls or hydrides with HF or water), ωB97M-V is off by a mean of 5 kJ/mol (11%), and passes the marks that were set beforehand.", "check_of_the_search": "Of 139 random reactions that were searched again, with 2.5 times the effort and other random starts, 0 of 263 species and 2 of 32 saddles came out over 4 kJ/mol lower. The largest fall in a barrier was 41 kJ/mol (13%). The reaction enthalpies moved by a mean of 0.1 kJ/mol (0.04%). That leaves out 1 whose repeat hadn't ended.", "products_less_reactants": {"enthalpy_at_298_K_kJ_per_mol": {"ωB97M-V": -18.4, "PBE0-D3(BJ)": -16.3, "r²SCAN-D4": -21.6, "ωB97M(2)": -16.3, "CCSD(T)": -14.2}, "agreement": "The 5 values agree on its sign. They span 7 kJ/mol, or 40% of ωB97M-V's.", "its_parts_kJ_per_mol": {"ωB97M-V electronic energy": -20.7, "spin–orbit shift": 0.0, "PBE0-D3(BJ) zero-point energy": 6.4, "heating to 298 K": -4.0}, "PBE0-D3(BJ)_entropy_at_298_K_J_per_mol_K": 40, "ωB97M-V_Gibbs_energy_at_1_bar_kJ_per_mol": {"298 K": -30, "500 K": -40, "700 K": -50}, "D3(BJ)_dispersion's_part_of_PBE0's_value_kJ_per_mol": 18.0}, "barrier": {"path": "One step, in the reactant's spin, in which one molecule of the co-reactant binds to the centre, and passes a hydrogen to the leaving ligand's donor atom. No other mechanism was searched, and one may be faster. Any complex of the two reactants isn't calculated here. Where a Lewis acid meets a base such as NH3 or H2O, the barrier from their complex can be higher by 100 kJ/mol or more.", "search": "It's the lowest found in 48 tries with the learned potential OrbMol-v2, refined in PBE0-D3(BJ). Only the potential's own saddle, which lies close by, was followed downhill to both sides. ", "check_against_measurements": "This kind of step is unchecked, as the check had no such case. A check on 9 measured activation energies (of β-hydride elimination from alkyls of B, Al and Ga, and of the decay of SiH4, Si2H6 and GeH4) missed its marks, as only 5 gave a saddle in PBE0. With ωB97M-V added for such saddles, 9 of the same cases give one, and ωB97M-V is off by a mean of 10 kJ/mol (6.3%), and most on Si2H6, whose saddle lies under its products. Its changes between like molecules are 83% off, and too few are clear for a verdict.", "from_the_separate_reactants_to_the_saddle_without_tunnelling": {"enthalpy_at_298_K_kJ_per_mol": {"ωB97M-V": 125.6, "PBE0-D3(BJ)": 123.9, "r²SCAN-D4": 111.3, "ωB97M(2)": 126.6, "CCSD(T)": 129.6}, "agreement": "The 5 values agree on its sign. They span 18 kJ/mol, or 15% of ωB97M-V's.", "its_parts_kJ_per_mol": {"ωB97M-V electronic energy": 123.1, "spin–orbit shift": 0.0, "PBE0-D3(BJ) zero-point energy": 9.7, "heating to 298 K": -7.2}, "PBE0-D3(BJ)_entropy_at_298_K_J_per_mol_K": -177, "ωB97M-V_Gibbs_energy_at_1_bar_kJ_per_mol": {"298 K": 178, "500 K": 213, "700 K": 246}, "D3(BJ)_dispersion's_part_of_PBE0's_value_kJ_per_mol": -15.7}, "saddle_in_PBE0-D3(BJ)": {"imaginary_wavenumber_cm⁻¹": 190, "breaking": [{"bond": "O–H", "length_Å": 1.555, "order": 0.17}, {"bond": "P–N", "length_Å": 1.954, "order": 0.59}], "forming": [{"bond": "N–H", "length_Å": 1.066, "order": 0.68}, {"bond": "P–O", "length_Å": 2.178, "order": 0.31}], "moving_hydrogen's_intrinsic_charge_e": 0.33, "centre's_intrinsic_charge_e": 0.93, "atoms_Å": "P 0.000 0.000 0.000; C -0.985 0.429 -3.490; C -1.534 0.942 -2.169; N -1.376 0.050 -1.029; C -2.072 -1.207 -1.219; H 0.084 0.249 -3.391; H -1.483 -0.484 -3.820; H -1.134 1.183 -4.266; H -2.612 1.133 -2.272; H -1.050 1.890 -1.952; H -1.681 -1.782 -2.066; H -3.134 -1.015 -1.409; H -1.991 -1.832 -0.334; C 0.224 -1.608 3.464; C -0.096 -1.827 1.993; N -0.803 -0.739 1.358; C -2.154 -0.552 1.820; H 0.884 -0.748 3.596; H 0.727 -2.484 3.879; H -0.679 -1.437 4.054; H -0.681 -2.755 1.892; H 0.833 -1.981 1.437; H -2.680 -1.514 1.898; H -2.208 -0.078 2.809; H -2.706 0.067 1.114; C 2.109 1.622 1.835; C 0.639 1.945 1.982; N -0.116 1.809 0.729; C -1.419 2.463 0.829; H 2.582 2.265 1.091; H 2.610 1.775 2.792; H 2.260 0.587 1.527; H 0.168 1.287 2.717; H 0.514 2.974 2.331; H -1.900 2.188 1.766; H -1.285 3.547 0.807; H -2.056 2.158 0.004; O 1.000 1.379 -1.357; H 0.464 2.131 -0.106; H 1.889 1.024 -1.362"}}, "rates": {"method": "Transition-state theory for this one path, with no tunnelling or recrossing, for a free precursor molecule in 100 Pa of the co-reactant. It's capped where the step or its reverse would outrun the collisions of hard spheres 5 Å across. Where the two bind by over about 90 kJ/mol, most of the precursor can be held as their complex, and reacts more slowly than this. It's the forward rate alone, in the high-pressure limit, so a small molecule at a reactor's pressure can be far slower, and a surface far faster. The rates aren't checked against measurements, and an error of 10 kJ/mol changes one 8-fold at 300 °C. The methods share their entropies, whose error can be tenfold too, and isn't in the spread.", "200 °C": {"log10_of_the_rate_per_s": {"ωB97M-V": -13.0, "PBE0-D3(BJ)": -12.8, "r²SCAN-D4": -11.4, "ωB97M(2)": -13.1, "CCSD(T)": -13.4}, "spread_across_methods_in_powers_of_ten": 2.0, "in_ωB97M-V": {"set_by": "the saddle", "ΔH_kJ_per_mol": 125, "log10_of_the_prefactor_of_exp(−ΔH/RT)_per_s": 0.8}}, "300 °C": {"log10_of_the_rate_per_s": {"ωB97M-V": -10.4, "PBE0-D3(BJ)": -10.3, "r²SCAN-D4": -9.1, "ωB97M(2)": -10.5, "CCSD(T)": -10.8}, "spread_across_methods_in_powers_of_ten": 1.7, "in_ωB97M-V": {"set_by": "the saddle", "ΔH_kJ_per_mol": 125, "log10_of_the_prefactor_of_exp(−ΔH/RT)_per_s": 1.0}}, "400 °C": {"log10_of_the_rate_per_s": {"ωB97M-V": -8.6, "PBE0-D3(BJ)": -8.5, "r²SCAN-D4": -7.5, "ωB97M(2)": -8.7, "CCSD(T)": -8.9}, "spread_across_methods_in_powers_of_ten": 1.4, "in_ωB97M-V": {"set_by": "the saddle", "ΔH_kJ_per_mol": 126, "log10_of_the_prefactor_of_exp(−ΔH/RT)_per_s": 1.2}}}, "species": [{"species": "P(NEtMe)3", "name": "tris(ethylmethylamino)phosphine", "formula": "C9H24N3P", "spin": "singlet", "starts_relaxed": {"by the learned potential": 48, "by DFT, until clearly higher": 2}, "in_PBE0-D3(BJ)": {"bonds_to_the_centre": [{"ligand": "NEtMe", "count": 1, "distances_Å": {"P–N": 1.736}, "bond_order": 0.83, "relaxed_force_constant_N_per_m": 332, "ligand's_intrinsic_charge_e": -0.31}, {"ligand": "NEtMe", "count": 2, "distances_Å": {"P–N": 1.695}, "bond_order": 0.91, "relaxed_force_constant_N_per_m": 375, "ligand's_intrinsic_charge_e": -0.3}], "angles_degrees": {"N–P–N": [98, 110]}, "centre's_charge_e": {"intrinsic": 0.91, "Bader": 2.1}, "dipole_moment_D": 1.12, "highest_filled_level_eV": -5.63, "orbital_gap_eV": 5.41, "zero_point_energy_kJ_per_mol": 879.4, "entropy_at_298_K_J_per_mol_K": 563, "strongest_harmonic_infrared_bands_[cm⁻¹,km/mol]": [[916, 141], [1022, 283], [2971, 176], [3005, 157], [3124, 149]], "atoms_Å": "P 0.000 0.000 0.000; C -2.407 1.569 -2.797; C -1.078 1.175 -2.179; N -1.197 0.055 -1.256; C -1.367 -1.202 -1.959; H -2.839 0.763 -3.393; H -3.126 1.839 -2.022; H -2.275 2.429 -3.457; H -0.673 2.025 -1.630; H -0.355 0.940 -2.976; H -0.531 -1.417 -2.642; H -2.285 -1.179 -2.550; H -1.445 -2.023 -1.250; C 0.314 -1.455 3.207; C 0.163 -1.985 1.788; N -0.720 -1.210 0.943; C -2.120 -1.277 1.283; H 0.727 -0.444 3.197; H 0.986 -2.092 3.785; H -0.644 -1.423 3.730; H -0.204 -3.019 1.819; H 1.144 -2.009 1.305; H -2.441 -2.324 1.343; H -2.357 -0.800 2.241; H -2.707 -0.788 0.506; C 1.078 3.586 0.850; C 0.808 2.176 1.346; N -0.296 1.527 0.674; C -1.606 2.025 1.014; H 0.220 4.243 1.004; H 1.925 4.022 1.385; H 1.314 3.578 -0.216; H 1.698 1.560 1.187; H 0.628 2.196 2.431; H -1.817 1.915 2.087; H -1.707 3.085 0.761; H -2.362 1.479 0.453"}}, {"species": "H2O", "name": "water", "formula": "H2O", "smiles": "O", "spin": "singlet"}, {"species": "P(NEtMe)2(OH)", "name": "bis(ethylmethylamino)(hydroxy)phosphine", "formula": "C6H17N2OP", "spin": "singlet", "starts_relaxed": {"by the learned potential": 40, "by DFT, until clearly higher": 3}, "in_PBE0-D3(BJ)": {"bonds_to_the_centre": [{"ligand": "NEtMe", "count": 1, "distances_Å": {"P–N": 1.685}, "bond_order": 0.92, "relaxed_force_constant_N_per_m": 402, "ligand's_intrinsic_charge_e": -0.29}, {"ligand": "NEtMe", "count": 1, "distances_Å": {"P–N": 1.707}, "bond_order": 0.89, "relaxed_force_constant_N_per_m": 333, "ligand's_intrinsic_charge_e": -0.32}, {"ligand": "OH", "count": 1, "distances_Å": {"P–O": 1.655}, "bond_order": 0.79, "relaxed_force_constant_N_per_m": 398, "ligand's_intrinsic_charge_e": -0.42}], "angles_degrees": {"N–P–N": [111], "N–P–O": [95, 98]}, "centre's_charge_e": {"intrinsic": 1.02, "Bader": 2.17}, "dipole_moment_D": 1.61, "highest_filled_level_eV": -5.98, "orbital_gap_eV": 5.74, "zero_point_energy_kJ_per_mol": 624.7, "entropy_at_298_K_J_per_mol_K": 483, "strongest_harmonic_infrared_bands_[cm⁻¹,km/mol]": [[680, 106], [808, 133], [1019, 116], [1030, 121], [3008, 147]], "atoms_Å": "P 0.000 0.000 0.000; C -2.199 1.636 -2.288; C -1.395 0.345 -2.246; N -1.357 -0.301 -0.952; C -2.595 -0.896 -0.510; H -2.195 2.058 -3.295; H -1.776 2.377 -1.607; H -3.240 1.471 -2.004; H -1.801 -0.365 -2.977; H -0.362 0.550 -2.544; H -2.418 -1.498 0.379; H -2.985 -1.558 -1.291; H -3.371 -0.156 -0.279; C 0.800 3.125 2.190; C 0.158 2.492 0.969; N -0.343 1.154 1.210; C -1.541 1.090 2.015; H 1.635 2.516 2.540; H 0.091 3.235 3.012; H 1.178 4.121 1.947; H 0.895 2.426 0.163; H -0.651 3.143 0.602; H -2.376 1.632 1.549; H -1.839 0.052 2.154; H -1.374 1.521 3.005; O -0.160 -1.366 0.921; H 0.470 -1.334 1.643"}}, {"species": "HNEtMe", "name": "ethylmethylamine", "formula": "C3H9N", "smiles": "CCNC", "spin": "singlet"}], "run_times": ["search over shapes, conformers and spins, with the learned potential OrbMol-v2, 4 runs (3 to 37 atoms): 13 to 384 s each on 4 vCPUs (AMD EPYC).", "PBE0-D3(BJ) relaxations and vibrations, in the DFT code (37 atoms): 242 s on 16 vCPUs (AMD EPYC).", "single points in four functionals, with PBE0's charges and bond orders, in the DFT code, 2 runs (37 to 40 atoms): 163 to 224 s each on 16 vCPUs (AMD EPYC).", "PBE0-D3(BJ) relaxations and vibrations, in the DFT code, 2 runs (3 to 13 atoms): 7 to 25 s each on 4 vCPUs (AMD EPYC).", "single points in four functionals, with PBE0's charges and bond orders, in the DFT code, 2 runs (3 to 13 atoms): 13 to 39 s each on 4 vCPUs (AMD EPYC).", "PBE0-D3(BJ) relaxations and vibrations, in the DFT code (27 atoms): 321 s on 8 vCPUs (AMD EPYC).", "single points in four functionals, with PBE0's charges and bond orders, in the DFT code (27 atoms): 186 s on 8 vCPUs (AMD EPYC).", "CCSD(T) in a triple-zeta basis, and MP2 in a quadruple-zeta one, in the DFT code, 3 runs (27 to 40 atoms): 30 to 110 s each on one H200.", "CCSD(T) in a triple-zeta basis, and MP2 in a quadruple-zeta one, in the DFT code (3 atoms): 3 s on 4 vCPUs (AMD EPYC).", "CCSD(T) in a triple-zeta basis, and MP2 in a quadruple-zeta one, in the DFT code (13 atoms): 26 s on 8 vCPUs (AMD EPYC).", "search for the saddle point, with the learned potential OrbMol-v2 (40 atoms): 2,788 s on 4 vCPUs (AMD EPYC).", "PBE0-D3(BJ) saddle search and vibrations, in the DFT code (40 atoms): 360 s on 16 vCPUs (AMD EPYC)."]}